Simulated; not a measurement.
{"step": "RuO4* → RuO3* + O*", "covered_by": "O*, 12 in the cell, or 12.3 a nm²", "face": "CsCl-type RuSi(110)", "about": "Part of a network of reactions for the thermal atomic layer deposition of RuSi on itself. The slab was cut from the crystal at rev-vdW-DF2's lattice (a = 2.931 Å), and is 6.3 Å thick, with its lowest 50% of atoms held and Ru and Si outermost. In rev-vdW-DF2 it had the lowest surface energy of 8 endings of 5 low-index faces that aren't polar, each in its smallest cell, at chemical potentials midway between those of the film's equilibria with its two neighbouring solids. In rev-vdW-DF2's tests of this slab with Cl, CO and an adatom, a finer k-mesh than the energies' moved an energy of adsorption by up to 0.03 eV (1.5%), a wider cell (where the site was the same) by 0.02 eV (1.1%), and more held layers by 0.04 eV (2.2%), where the percentages are of those energies' mean size. The film is taken to be this form of the crystal, though it may grow in another, or be amorphous.", "method": "Plane-wave PAW DFT in our DFT code. rev-vdW-DF2 made the structures and vibrations, from starts that learned potentials proposed, and r²SCAN+rVV10, optB88-vdW and RPBE are single points on those structures. optB88-vdW is close kin to rev-vdW-DF2, so their agreement shows little. RPBE has no dispersion, so it binds large fragments too weakly, to the slab and to each other. A star marks what is adsorbed. Energies are electronic, with no zero-point energy unless they say so. PET-MAD ran with D3 dispersion. The slab is Ru32Si32, with its lowest 32 atoms held, in a cell of 0.97 nm² by 22.5 Å, with a dipole correction. Its k-mesh is 2×2 shifted for structures and 3×3 for energies, which are extrapolated from a Gaussian smearing of 0.2 eV. Each energy had a search for lower electronic states. rev-vdW-DF2's also tested for a magnet, and the other methods have spin only where it found one. In a bond or a structure the slab's atoms are marked (s) and the layer's (l), and z is from the slab's highest atom under the layer alone. Atoms count as bonded within 1.22 times the sum of their covalent radii plus 0.1 Å, and hollows of different stacking aren't told apart. Wavenumbers are with the slab held still, so by the reduced mass the stretch of a bond to one of its atoms is too low, by up to about half where that atom is much the lighter. The layer is held still too, so the stretch of a heavy atom's bond to one of its light atoms can be several times too low. The layer's copies are spectators, and whatever the equation names is added to them. Every structure has that same count, which stay whole on the slab but are arranged anew, and its energy is taken against the layer alone, as its own search arranged it, which needn't be the lowest way. What is added can squeeze the spectators into the rest of a small cell, which can cost more than on a wide face at this coverage. Only a metal atom that is added, bare or in a complex, may bond to spectators, and not if one of its ligands is their like. Any other bond to one counts as another species, and so as another step. Whether such a layer would form, or last at a process's temperature, isn't tested here. Each reactant and product is at its lowest found, in a cell of its own with the whole layer. But RuO4* was sought by landing the free molecule, so a lower form may lie behind a barrier. A path may pass through such a form, and the values still count from the given one.", "the_layer_alone_in_rev-vdW-DF2": {"copies_by_their_bonds": {"O to 2 Si": 6, "O to 2 Ru and 1 Si": 4, "O to 1 Ru and 2 Si": 2}, "it_rebuilds_the_face": "It moves atoms of the slab by up to about 1.5 Å."}, "search": "The learned potential PET-MAD began 18 scans and 40 guesses with the bonds half made, tried tops in 96 further arrangements of the spectators, and refined the lowest. DFT tried 3 of its lowest paths, and a lower one may exist. Moves between sites, of the spectators too, are taken to be faster than the step.", "known_errors": ["Against 15 barriers of small molecules on Ru, Rh, Ir and NiAl, derived from measurements (three are those of functionals that match molecular beams, one of them RPBE), the mean absolute error was 0.41 eV (46% of the mean size) in rev-vdW-DF2, 0.50 (55%) in r²SCAN+rVV10, 0.35 (39%) in optB88-vdW and 0.16 (18%) in RPBE. On average rev-vdW-DF2 put the 7 from the gas 0.56 eV (77%) too low, the 5 splittings on the surface 0.29 eV (31%) too low and the 3 recombinations 0.28 eV (22%) too high. In rev-vdW-DF2, 29 differences between them of over 0.2 eV (0.87 on average) were 58% off, and 86% had the right sign. So rev-vdW-DF2 missed our pass mark (0.2 eV and 25%, with differences under 50% off and 85% right in sign). RPBE met it. Trends between faces are barely tested. No measured case had a halogen, a precursor or a large ligand, or was on Mo or a silicide.", "In all 26 whole reactions that were checked against tabulated enthalpies (of metal halides, carbonyls and RuO₄), all four methods put the way from the gaseous precursor to the film too far uphill, by a mean 1.6 to 1.9 eV a molecule (47% to 57% of the mean size). Their spread doesn't show this error, and how it's shared among the steps is unknown.", "That check is of clean faces. Among spectators only two values were checked, water's binding among O on Ru and CO's barrier to burning among O on Rh (with 0.44 of a layer, against the measured 0.5), and the mean absolute error was 0.18 eV (20% of the mean size) in rev-vdW-DF2, 0.33 (37%) in r²SCAN+rVV10, 0.18 (21%) in optB88-vdW and 0.27 (30%) in RPBE. These are too few for a pass.", "A lower arrangement may exist. A fragment that is no step's reactant has seldom had such a start.", "Of 161 random states and tops on covered faces, a search twice as long from another seed found one lower by over 0.1 eV for 29 (18%), by 1.12 eV at most, and only a higher one for 25. It found one for 1 of the 2 that had none.", "In 14 random cases with no spin in the narrower cells, VASP's r²SCAN+rVV10 gave the saddles' heights over their two ends within 0.008 eV of this program's on average (1.0% of their mean size), and 0.04 eV at worst."], "outcome": "The top is a saddle that was converged on DFT's forces, with a negative curvature along its mode. DFT relaxations from its two sides gave the structures before and after it. Those could stop at 0.05 eV/Å, so either may be a shelf and no true minimum. The Ru–O distance is already 2.59 Å in the minimum before this saddle, which is past what counts as a bond. ", "top_above_the_reactants_eV": {"covered": {"rev-vdW-DF2": 0.76, "r²SCAN+rVV10": 0.86, "optB88-vdW": 0.66, "RPBE": 0.6, "range": "0.26 eV, 36% of their mean size (0.20 eV without RPBE)"}, "clean": {"rev-vdW-DF2": 0.89, "r²SCAN+rVV10": 0.9, "optB88-vdW": 1.06, "RPBE": 0.84}}, "top_above_the_free_molecule_eV": {"covered": {"rev-vdW-DF2": -3.54, "r²SCAN+rVV10": -4.95, "optB88-vdW": -3.98, "RPBE": -1.41, "range": "3.54 eV, 102% of their mean size (1.41 eV without RPBE)", "signs": "agree"}, "clean": {"rev-vdW-DF2": -3.86, "r²SCAN+rVV10": -4.54, "optB88-vdW": -4.19, "RPBE": -2.31}}, "rise_of_the_top_from_the_clean_face_eV": {"rev-vdW-DF2": 0.31, "r²SCAN+rVV10": -0.4, "optB88-vdW": 0.21, "RPBE": 0.9, "range": "1.30 eV, 286% of their mean size (0.71 eV without RPBE)", "signs": "differ"}, "rates": {"about": "By transition-state theory, at kT/h over the highest in free energy of the top and the two sides, with no tunnelling, diffusion or count of equivalent paths. Where two fragments meet, a constant is per site, and is to be multiplied by both coverages. The adsorbate's atoms vibrate harmonically on a rigid slab, with imaginary modes and those under 50 cm⁻¹ raised to that, which understates the entropy of what is loosely bound. They leave out the layer's own vibrations and the entropy of its arrangements. The products apart have no energy here, so no rise to them is counted.", "°C": [200, 300, 400], "forward": {"rev-vdW-DF2_zero_point_change_to_the_top_eV": -0.02, "rev-vdW-DF2_prefactor_over_the_top_at_300_°C_per_s": "5.5e+12", "log10_rate_constant_per_s": {"rev-vdW-DF2": [4.8, 6.2, 7.2], "r²SCAN+rVV10": [3.8, 5.4, 6.5], "optB88-vdW": [6.0, 7.2, 8.0], "RPBE": [6.6, 7.7, 8.5], "range": [2.8, 2.3, 2.0], "range_without_RPBE": [2.2, 1.8, 1.5]}}, "from_the_gas": {"about": "Of an ideal gas that is trapped at every collision, and then either leaves or takes this step, on 15 sites a nm². It assumes a free way to where the path begins, which may be a ready hole in the layer, so the real chance may be orders of magnitude lower.", "collisions_per_site_and_s_at_10_Pa": [6300.0, 5700.0, 5300.0], "log10_chance_per_collision_if_the_way_in_is_free": {"rev-vdW-DF2": [0.0, 0.0, 0.0], "r²SCAN+rVV10": [0.0, 0.0, 0.0], "optB88-vdW": [0.0, 0.0, 0.0], "RPBE": [0.0, 0.0, 0.0], "range": [0.0, 0.0, 0.0], "range_without_RPBE": [0.0, 0.0, 0.0]}}}, "in_rev-vdW-DF2": {"apart": {"RuO4*": "Ru to 2 Ru and 3 Si; O to 1 Si (×3); O to 2 Ru and 1 Si", "O*": "O to 2 Ru and 1 Si"}, "along_the_path": {"before": {"eV_against_the_top_on_the_structures_mesh": -0.1, "parting_Ru1–O3_Å": 2.59, "bonded": "Ru to 1 Ru and 3 Si; O to 1 Ru and 1 Si; O to 2 Si; O to 1 Si (×2)"}, "top": {"eV_against_the_top_on_the_structures_mesh": 0.0, "parting_Ru1–O3_Å": 2.83, "bonded": "Ru to 1 Ru and 3 Si; O to 1 Si (×3); O to 1 Ru and 2 Si"}, "after": {"eV_against_the_top_on_the_structures_mesh": -0.34, "parting_Ru1–O3_Å": 3.46, "bonded": "Ru to 1 Ru and 3 Si; O to 1 Si (×3); O to 1 Ru and 2 Si"}}, "at_the_top": {"bonds_to_the_slab_Å": {"Ru1–Si(s)": [2.69, 2.75, 3.04], "Ru1–Ru(s)": [2.71], "O2–Si(s)": [1.74], "O3–Si(s)": [1.69, 1.8], "O3–Ru(s)": [2.29], "O4–Si(s)": [1.62], "O5–Si(s)": [1.66]}, "own_bonds_Å": {"Ru1–O2": 1.9, "Ru1–O4": 1.94, "Ru1–O5": 1.88}, "bader_charge_e": -4.0, "bader_charges_e": {"Ru1": 1.15, "O2": -1.16, "O3": -1.51, "O4": -1.31, "O5": -1.16}, "work_function_eV": {"the_layer_alone": 5.86, "with_it": 5.91}, "moment_of_the_cell_μB": 1.07, "wavenumbers_cm-1": "101i 132 151 186 223 237 349 412 488 498 543 622 629 643 727", "to_the_nearest_spectators_Å": ["O5–O(l) 2.59", "O3–O(l) 2.62", "O4–O(l) 2.73"], "structure_Å": "Ru1 0.00 0.00 1.11; O2 -1.25 1.24 0.40; O3 0.89 2.44 -0.01; O4 1.81 -0.34 1.72; O5 -1.24 -1.37 1.45; Si(s) -0.33 1.60 -1.02; Si(s) -1.81 -1.71 -0.07; Si(s) 2.85 -0.94 0.63; Ru(s) 0.40 -1.14 -1.32; Si(s) 0.82 4.13 -0.01; Ru(s) 2.07 1.30 -1.60; O(l) -2.78 -3.05 0.22; O(l) 2.43 4.56 0.21; O(l) 2.91 -2.57 0.59"}}, "doubts": ["The barrier to getting through the layer from the gas has no estimate here, and may be what limits this step.", "Some of these results are doubtful; see the notes after them."], "notes_on_the_results": {"doubts": ["RuO4*, with the layer, moves an atom of the slab by about 1.58 Å, so it doesn't simply lie on the face as that was cut.", "In rev-vdW-DF2 1 of 4 starts of RuO4* didn't stay as they were. The lowest of those moved an atom of the surface by 2.2 Å, 0.46 eV above the given state.", "O*, with the layer, moves an atom of the slab by about 2.07 Å, so it doesn't simply lie on the face as that was cut.", "The top, with the layer, moves an atom of the slab by about 2.04 Å, so it doesn't simply lie on the face as that was cut.", "The clean face's top moves an atom of the slab by 1.45 Å, so it doesn't simply lie on the face as that was cut."]}, "run_times": ["a search for a fragment's layers with the learned potential PET-MAD (84 atoms): 2,364 s on 16 vCPUs (AMD EPYC).", "anneals by molecular dynamics, and relaxations with a learned potential, and not DFT (76 atoms): 105 s on one shared H100.", "relaxations with a learned potential, and not DFT (76 atoms): 3 s on one shared H100.", "rev-vdW-DF2 relaxation of a slab in our DFT code, 4 runs (76 atoms): 90 to 119 s each on 16 vCPUs (AMD EPYC, Intel Xeon).", "rev-vdW-DF2 single point on a slab in our DFT code, with a search for lower electronic states, 3 runs (76 to 81 atoms): 40 to 821 s each on 16 vCPUs (AMD EPYC, Intel Xeon).", "a search for a fragment's poses with the learned potential PET-MAD (69 atoms): 802 s on 16 vCPUs (AMD EPYC).", "a search for a step's saddles with the learned potential PET-MAD, 2 runs (69 to 81 atoms): 1,133 to 1,356 s each on 16 vCPUs (AMD EPYC).", "a search for a fragment's poses among spectators with the learned potential PET-MAD (81 atoms): 1,242 s on 16 vCPUs (AMD EPYC).", "rev-vdW-DF2 search for a saddle and its ends in our DFT code, with the learned potential PET-MAD choosing the steps, 3 runs (81 atoms): 411 to 4,252 s each on 16 vCPUs (AMD EPYC, Intel Xeon).", "r²SCAN+rVV10 single point on a slab in our DFT code, with a search for lower electronic states, 2 runs (76 to 81 atoms): 122 to 415 s each on 16 vCPUs (AMD EPYC).", "optB88-vdW single point on a slab in our DFT code, with a search for lower electronic states, 2 runs (76 to 81 atoms): 51 to 239 s each on 16 vCPUs (AMD EPYC).", "RPBE single point on a slab in our DFT code, with a search for lower electronic states, 2 runs (76 to 81 atoms): 35 to 294 s each on 16 vCPUs (AMD EPYC, Intel Xeon).", "rev-vdW-DF2 force constants of an adsorbate by finite differences in our DFT code (81 atoms): 687 s on 16 vCPUs (Intel Xeon)."]}